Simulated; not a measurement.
{"formula": "Pd2GeSi", "space_group": "Pmn2_1", "property": "electric field gradients and quadrupole couplings", "method": {"name": "r²SCAN", "program": "our DFT code", "known_error": "In our tests on 74 crystals, 83 quadrupole couplings of various elements lay typically 10% from the measured ones, and within 25% four times in five, though small ones can be far off."}, "notes": ["The gradients are for atoms at rest. Vzz is the tensor's principal value of largest size. A coupling is the size of eQVzz/h, for the isotope's tabulated quadrupole moment Q (Stone, IAEA, INDC(NDS)-0833, 2021). A site's number counts its element's sites in the structure's order."], "caution": "Some of these results are doubtful; see the notes after them.", "structure": {"cell": {"a": 3.493, "b": 5.707, "c": 6.199}, "sites": [["Pd", "2a", 0, 0.2358, 0], ["Pd", "2a", 0, 0.7576, 0.1181], ["Ge", "2a", 0, 0.5683, 0.7357], ["Si", "2a", 0, 0.0681, 0.3858]], "relaxed_in": "r²SCAN", "starting_structure": "a calculated one from the Open Quantum Materials Database"}, "values": {"sites": {"Pd1": {"Vzz_1e21_V_per_m2": 2.41, "asymmetry": 0.73, "isotope": "105Pd", "quadrupole_coupling_size_MHz": 38.5, "highest_NQR_line_MHz": 10.6}, "Pd2": {"Vzz_1e21_V_per_m2": 3.3, "asymmetry": 0.38, "isotope": "105Pd", "quadrupole_coupling_size_MHz": 52.7, "highest_NQR_line_MHz": 15.4}, "Ge": {"Vzz_1e21_V_per_m2": -6.72, "asymmetry": 0.1, "Vzz_axis": "towards a neighbouring Pd", "isotope": "73Ge", "quadrupole_coupling_size_MHz": 31.8, "highest_NQR_line_MHz": 5.3}, "Si": {"Vzz_1e21_V_per_m2": -2.4, "asymmetry": 0.44}}}, "ground_state": {"method": "r²SCAN", "program": "our DFT code", "energy_above_hull_meV_per_atom": 52, "magnetic_order": "none"}, "notes_on_the_results": {"notes": ["Among the atoms of Ge, Vzz lies along 2 different directions.", "By Löwdin's projections, Ge's p orbital along the axis of Vzz holds 0.99 electrons, and the two across it 0.88 each on average. These counts move charge from anions to cations, so they compare only between sites with like neighbours, and to about 0.03 electron. In our tests an imbalance of under 0.2 electron followed the gradient poorly.", "The gradient at Pd1 and Pd2 is what is left of large parts that cancel. In our repeats of gradients over 0.3 × 10²¹ V/m² that passed our other checks, our DFT code's and VASP's sizes differed by over a quarter at 3 of 36 sites of Pd and 12 of 55 of Pt.", "At Pd1, Pd2 and Si, a coarser mesh of k-points may change the gradient by up to a quarter, or by 0.04 × 10²¹ V/m² where it is small."]}, "run_times": {"this_property": ["Our DFT code, r²SCAN single point with electric field gradients, 2 runs (8 atoms): 15 s (1,456 k-points) and 30 s (3,168 k-points) on 16 vCPUs (AMD EPYC).", "Our DFT code, r²SCAN single point (8 atoms, 672 k-points): 86 s on 4 vCPUs (Intel Xeon).", "Together these used 18 vCPU-minutes."]}}